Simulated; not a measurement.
{"subject": "A step of wet etching: the Si–Si bond of Si(OH)₃–SiH₃, attacked in water by OH⁻ with N(CH₃)₄⁺, with 3 further water molecules", "context": "The cluster is a free molecule that stands for one site of silicon, with no lattice to hold it. The etchant is met in concentrated TMAH. Clusters and etchants are crossed systematically, so this needn't be a workable etch, and one step's rate isn't a film's etch rate.", "cluster_smiles": "O[Si:1](O)(O)[SiH3:2]", "etchant_smiles": "[OH-:3].C[N+](C)(C)C", "numbered_atoms": "1 is the centre, 2 leaves it, and 3 or an atom like it attacks. Protons on N, O, S and halogens are free to move, so the names are of the starting forms.", "total_charge": 0, "method": {"search": "A learned potential (OrbMol-v2), with a correction for the solvent that we fitted to DFT, searched at random for the complexes, intermediates and saddles, with protons passing directly or by way of the other molecules. It kept only paths on which the named etchant breaks the named bond, though a water may bind the centre too, and which leave the cluster's other bonds whole. So an attack by another of the molecules, on another bond or on a capping group may be faster. Most of that search ran on a quicker network that we taught to copy the potential, which then refined the lowest. All structures are closed shells, so no path by way of radicals, or of the solid's own electrons and holes, was searched.", "structures_and_vibrations": "B3LYP-D4 in PySCF, in a C-PCM continuum of water with SMD's radii (but at least 2 Å for metals), then converged the lowest candidates, followed each saddle downhill to both its ends by relaxations in short steps, and gave the vibrations, by differences of its forces. Its basis is def2-SVP on H to F, and def2-TZVP on heavier atoms without the main groups' f functions, with diffuse functions on N, chalcogens and halogens. Every structure, vibration and energy here is from DFT or beyond. ", "energies": "Final energies are single points by PySCF, in the def2-TZVPD basis with density fitting, in SMD's continuum of water at 25 °C, with SMD18's radii for Br and I and at least 2 Å for each metal. Elements past Kr have def2's scalar-relativistic core potentials, and there is no other relativity, no spin–orbit coupling and no counterpoise correction. The second continuum is C-PCM, with 1.2 times the van der Waals radii (1.32 Å for H, and at least 2.4 Å for metals) and no surface tensions. The values in a vacuum are on the same structures. There most ions with two or more negative charges don't bind their last electrons, which only the basis holds in. CCSD(T) is a composite estimate of its basis limit in a vacuum, with ωB97M-V's solvation energy added: Hartree–Fock in quadruple zeta, MP2's correlation extrapolated from triple and quadruple zeta (both by PySCF), and Psi4's DLPNO-CCSD(T) less its local MP2 in triple zeta, with its normal cut-offs, but for a tight one on pairs and looser ones on triples. The bases are jun-cc-pV(n+d)Z for H, B to F and Al to Cl, cc-pwCVnZ for the d block, and aug-cc-pwCVnZ less its highest diffuse shell for the heavier p block, with core potentials from Cu on. The d block's outer cores and the heavier p block's d shells are correlated, and other cores are frozen. On 14 small reactions of ours, the local approximation was 0.014 eV (0.6% of their mean size) from canonical CCSD(T) on average, and at most 0.04 eV (3%), and bound every complex a little too weakly.", "charges_and_bond_orders": "Charges, Wiberg's bond orders (both in intrinsic atomic orbitals) and frontier levels are ωB97M-V's in SMD. Atoms are numbered by their lines in that point's own structure, and angles are in degrees.", "free_energies": "A free energy adds to each method's energy the zero-point and thermal terms of a rigid rotor and harmonic oscillator, with Grimme's free-rotor entropy for soft modes, at 1 mol/L. Each state is the lowest arrangement that was found for it, with no symmetry number or entropy of conformers, so values are for one bond. Changes of conformer and of hydrogen bonds, the moves of protons away from an intermediate's centre or within the reactants' and products' complexes, and a metal's uptake of water are all taken to be fast.", "barriers_and_rates": "The barrier is the largest rise in free energy along the path, from the separate reactants, their complex, or any intermediate that is reached before that rise's top. B3LYP-D4, with estimated thermal terms, judges which minima off the path are so reached. But where such a minimum seemed deep enough to raise the barrier, and its way in lay within about 30 kJ/mol of that top, ωB97M-V at 25 °C settles it for all methods. Every method's barrier is along the path that is lowest by ωB97M-V, which needn't be its own lowest. Rates are Eyring's, with no tunnelling or recrossing. The continuum is that of pure water at 25 °C at every temperature, which is a rough stand-in for a hot or concentrated bath, and its own entropy is counted in the energy. Bringing molecules together costs a gas's entropy here, so a barrier from the separate reactants probably grows too fast with temperature, by roughly 15 kJ/mol in 100 K, and these rates give no reliable activation energy."}, "known_errors": "These calculations missed their check against measurements, in every method. On 31 measured rates of molecules in water, ωB97M-V's barriers are 13 kJ/mol (17%) off on average, which is over a hundredfold in rate. It orders 49 of 53 clearly different pairs of molecules' rates rightly, but its differences are about as far off as the measured ones are large. Against 19 etch rates of Si, Ge and their compounds, each taken as one site's barrier, it's 27 kJ/mol (30%) off, and orders only 16 of 21 clear pairs rightly, so it doesn't predict selectivities. Its 22 activation energies are 30 kJ/mol (51%) too low on average. No molecule tested an oxidation, fluoride's attack on Si, or any bond of Si or Ge but Si–O, and nothing tested HfO₂, ZrO₂, a low-k film or any III–V compound but AlN. For Si–Si and Si–H bonds, ωB97M-V's barriers are 4 kJ/mol (5%) off on average against five etch rates of silicon, in baths with no oxidant. Water's own path also runs in such a bath, so a barrier above water's doesn't mean that this etchant slows the step. In our own tests, three new searches in place of the one, with an earlier and less thorough way of following them up, moved 102 barriers by 4 kJ/mol (6%) on average, 13 of them by over 10, and by at most 26. Converging and vibrating the structures again in a triple-zeta basis on every atom moved 21 smaller cases' barriers by 1.2 kJ/mol (1.4%) on average, and by at most 4. The forces leave out the grid's response. Adding it, on a finer grid, moved 34 structures' free energies by 0.3 kJ/mol on average (0.4% of a typical barrier), and by at most 3.", "separate_reactants": {"about": "The zero of every level is the cluster alone at 1 mol/L, and the etchant together with its waters at 1 mol/L, each in the continuum. That leaves out the coming together of C₄H₁₂N⁺ and OH⁻ from a dilute bath, whose free energy is +6 kJ/mol by ωB97M-V at 1 mol/L, from three waters round each.", "cluster": {"centre": "Si2", "centre's_charge": 1.56, "centre's_neighbours": [{"atoms": "Si2–Si5", "group": "SiH₃, which leaves", "length_ang": 2.341, "bond_order": 0.9, "charge": 0.3}, {"atoms": "Si2–O1", "group": "OH", "length_ang": 1.649, "bond_order": 0.74, "charge": -0.91, "hydrogen_bonds_accepted": 0, "angle_from_the_leaving_atom": 114}, {"atoms": "Si2–O3", "group": "OH", "length_ang": 1.648, "bond_order": 0.76, "charge": -0.91, "hydrogen_bonds_accepted": 0, "angle_from_the_leaving_atom": 105}, {"atoms": "Si2–O4", "group": "OH", "length_ang": 1.649, "bond_order": 0.74, "charge": -0.91, "hydrogen_bonds_accepted": 0, "angle_from_the_leaving_atom": 114}], "highest_filled_eV": -10.131, "lowest_empty_eV": 0.69}, "etchant_with_its_waters": {"molecules": "C₄H₁₂N⁺ + OH⁻ + 3 H₂O", "highest_filled_eV": -9.823}}, "mechanism": "associative: the centre takes a new group, and the bond breaks afterwards", "lowest_path_found": [{"point": "the reactants' complex", "molecules": "Si₂H₅O₃⁻ + C₄H₁₂N⁺ + 4 H₂O", "free_energy_at_25_C_kJ_per_mol": {"ωB97M-V": -21.8, "PBE0-D3(BJ)": -24.6, "r²SCAN-D4": -28.6, "LC-ωPBE-D3(BJ)": -16.7, "ωB97M-V in C-PCM": -36.3}, "energy_without_thermal_terms_by_ωB97M-V_kJ_per_mol": -88.5, "centre": "Si2", "centre's_charge": 1.53, "centre's_neighbours": [{"atoms": "Si2–Si5", "group": "SiH₃, which leaves", "length_ang": 2.357, "bond_order": 0.85, "charge": 0.22}, {"atoms": "Si2–O1", "group": "OH", "length_ang": 1.662, "bond_order": 0.71, "charge": -0.95, "hydrogen_bonds_accepted": 0, "angle_from_the_leaving_atom": 108}, {"atoms": "Si2–O3", "group": "O", "length_ang": 1.596, "bond_order": 0.93, "charge": -1.07, "hydrogen_bonds_accepted": 2, "angle_from_the_leaving_atom": 110}, {"atoms": "Si2–O4", "group": "OH", "length_ang": 1.662, "bond_order": 0.71, "charge": -0.95, "hydrogen_bonds_accepted": 0, "angle_from_the_leaving_atom": 108}], "imaginary_modes_counted_as_real_per_cm": ["7i"]}, {"point": "saddle 1", "what": "Between the two ends of its descents, Si2–O6 forms.", "unstable_mode_per_cm": "139i", "that_mode_mostly_changes": ["Si2–O6"], "free_energy_at_25_C_kJ_per_mol": {"ωB97M-V": 28.1, "PBE0-D3(BJ)": 33.5, "r²SCAN-D4": 25.6, "LC-ωPBE-D3(BJ)": 36.4, "ωB97M-V in C-PCM": 17.8}, "energy_without_thermal_terms_by_ωB97M-V_kJ_per_mol": -46.0, "centre": "Si2", "centre's_charge": 1.53, "centre's_neighbours": [{"atoms": "Si2–Si5", "group": "SiH₃, which leaves", "length_ang": 2.336, "bond_order": 0.88, "charge": 0.26}, {"atoms": "Si2–O1", "group": "OH", "length_ang": 1.669, "bond_order": 0.71, "charge": -0.92, "hydrogen_bonds_accepted": 0, "angle_from_the_leaving_atom": 116}, {"atoms": "Si2–O3", "group": "OH", "length_ang": 1.646, "bond_order": 0.75, "charge": -0.92, "hydrogen_bonds_accepted": 0, "angle_from_the_leaving_atom": 118}, {"atoms": "Si2–O4", "group": "OH", "length_ang": 1.695, "bond_order": 0.65, "charge": -0.94, "hydrogen_bonds_accepted": 0, "angle_from_the_leaving_atom": 105}, {"atoms": "Si2–O6", "group": "OH", "length_ang": 2.421, "bond_order": 0.19, "charge": -0.9, "hydrogen_bonds_accepted": 2, "angle_from_the_leaving_atom": 76}]}, {"point": "intermediate 1", "what": "an adduct", "molecules": "Si₂H₇O₄⁻ + C₄H₁₂N⁺ + 3 H₂O", "free_energy_at_25_C_kJ_per_mol": {"ωB97M-V": 3.8, "PBE0-D3(BJ)": 13.2, "r²SCAN-D4": 9.8, "LC-ωPBE-D3(BJ)": 11.3, "ωB97M-V in C-PCM": -4.2}, "energy_without_thermal_terms_by_ωB97M-V_kJ_per_mol": -72.4, "centre": "Si2", "centre's_charge": 1.53, "centre's_neighbours": [{"atoms": "Si2–Si5", "group": "SiH₃, which leaves", "length_ang": 2.376, "bond_order": 0.84, "charge": 0.22}, {"atoms": "Si2–O1", "group": "OH", "length_ang": 1.701, "bond_order": 0.66, "charge": -0.88, "hydrogen_bonds_accepted": 1, "angle_from_the_leaving_atom": 125}, {"atoms": "Si2–O3", "group": "OH", "length_ang": 1.813, "bond_order": 0.52, "charge": -0.91, "hydrogen_bonds_accepted": 1, "angle_from_the_leaving_atom": 93}, {"atoms": "Si2–O4", "group": "OH", "length_ang": 1.7, "bond_order": 0.68, "charge": -0.93, "hydrogen_bonds_accepted": 0, "angle_from_the_leaving_atom": 120}, {"atoms": "Si2–O14", "group": "OH", "length_ang": 1.781, "bond_order": 0.54, "charge": -0.9, "hydrogen_bonds_accepted": 1, "angle_from_the_leaving_atom": 86}]}, {"point": "saddle 2", "what": "Between the two ends of its descents, Si2–Si5 breaks.", "unstable_mode_per_cm": "152i", "that_mode_mostly_changes": ["Si2–Si5"], "free_energy_at_25_C_kJ_per_mol": {"ωB97M-V": 3.8, "PBE0-D3(BJ)": 10.8, "r²SCAN-D4": 10.8, "LC-ωPBE-D3(BJ)": 22.1, "ωB97M-V in C-PCM": -4.4}, "energy_without_thermal_terms_by_ωB97M-V_kJ_per_mol": -66.1, "centre": "Si2", "centre's_charge": 1.77, "centre's_neighbours": [{"atoms": "Si2–Si5", "group": "SiH₃, which leaves", "length_ang": 2.95, "bond_order": 0.41, "charge": -0.16}, {"atoms": "Si2–O1", "group": "OH", "length_ang": 1.673, "bond_order": 0.69, "charge": -0.87, "hydrogen_bonds_accepted": 1, "angle_from_the_leaving_atom": 84}, {"atoms": "Si2–O3", "group": "OH", "length_ang": 1.666, "bond_order": 0.73, "charge": -0.91, "hydrogen_bonds_accepted": 0, "angle_from_the_leaving_atom": 85}, {"atoms": "Si2–O4", "group": "OH", "length_ang": 1.697, "bond_order": 0.63, "charge": -0.9, "hydrogen_bonds_accepted": 1, "angle_from_the_leaving_atom": 177}, {"atoms": "Si2–O12", "group": "OH", "length_ang": 1.673, "bond_order": 0.69, "charge": -0.88, "hydrogen_bonds_accepted": 1, "angle_from_the_leaving_atom": 85}]}, {"point": "intermediate 2", "what": "an intermediate with the bond broken and a new group on the centre", "molecules": "SiH₄O₄ + C₄H₁₂N⁺ + SiH₃⁻ + 3 H₂O", "free_energy_at_25_C_kJ_per_mol": {"ωB97M-V": -35.5, "PBE0-D3(BJ)": -30.5, "r²SCAN-D4": -33.5, "LC-ωPBE-D3(BJ)": -15.0, "ωB97M-V in C-PCM": -46.8}, "energy_without_thermal_terms_by_ωB97M-V_kJ_per_mol": -99.1, "centre": "Si2", "centre's_charge": 1.94, "centre's_neighbours": [{"atoms": "Si2–Si5", "group": "SiH₃, which leaves", "length_ang": 4.412, "bond_order": 0, "charge": -0.29}, {"atoms": "Si2–O1", "group": "OH", "length_ang": 1.632, "bond_order": 0.77, "charge": -0.93, "hydrogen_bonds_accepted": 0, "angle_from_the_leaving_atom": 41}, {"atoms": "Si2–O3", "group": "OH", "length_ang": 1.643, "bond_order": 0.74, "charge": -0.92, "hydrogen_bonds_accepted": 0, "angle_from_the_leaving_atom": 150}, {"atoms": "Si2–O4", "group": "OH", "length_ang": 1.645, "bond_order": 0.72, "charge": -0.92, "hydrogen_bonds_accepted": 1, "angle_from_the_leaving_atom": 90}, {"atoms": "Si2–O13", "group": "OH", "length_ang": 1.627, "bond_order": 0.77, "charge": -0.94, "hydrogen_bonds_accepted": 0, "angle_from_the_leaving_atom": 87}]}, {"point": "saddle 3", "what": "Between the two ends of its descents, H37 moves from O13 to Si5.", "unstable_mode_per_cm": "1020i", "that_mode_mostly_changes": ["O13–H37", "Si5–H37"], "free_energy_at_25_C_kJ_per_mol": {"ωB97M-V": -28.2, "PBE0-D3(BJ)": -23.9, "r²SCAN-D4": -34.1, "LC-ωPBE-D3(BJ)": -9.9, "ωB97M-V in C-PCM": -40.0}, "energy_without_thermal_terms_by_ωB97M-V_kJ_per_mol": -82.9, "centre": "Si2", "centre's_charge": 1.91, "centre's_neighbours": [{"atoms": "Si2–Si5", "group": "SiH₃, which leaves", "length_ang": 4.136, "bond_order": 0, "charge": -0.07}, {"atoms": "Si2–O1", "group": "OH", "length_ang": 1.649, "bond_order": 0.73, "charge": -0.92, "hydrogen_bonds_accepted": 0, "angle_from_the_leaving_atom": 76}, {"atoms": "Si2–O3", "group": "OH", "length_ang": 1.643, "bond_order": 0.74, "charge": -0.95, "hydrogen_bonds_accepted": 0, "angle_from_the_leaving_atom": 107}, {"atoms": "Si2–O4", "group": "OH", "length_ang": 1.65, "bond_order": 0.73, "charge": -0.94, "hydrogen_bonds_accepted": 0, "angle_from_the_leaving_atom": 141}, {"atoms": "Si2–O13", "group": "OH", "length_ang": 1.617, "bond_order": 0.81, "charge": -0.98, "hydrogen_bonds_accepted": 1, "angle_from_the_leaving_atom": 40}], "other_changing_bonds": [{"atoms": "Si5–H37", "length_ang": 1.886, "bond_order": 0.5}, {"atoms": "O13–H37", "length_ang": 1.191, "bond_order": 0.43}], "other_imaginary_modes_counted_as_real_per_cm": ["15i"]}, {"point": "the products' complex", "molecules": "SiH₃O₄⁻ + C₄H₁₂N⁺ + SiH₄ + 3 H₂O", "free_energy_at_25_C_kJ_per_mol": {"ωB97M-V": -130.3, "PBE0-D3(BJ)": -110.9, "r²SCAN-D4": -122.9, "LC-ωPBE-D3(BJ)": -115.9, "ωB97M-V in C-PCM": -131.7}, "energy_without_thermal_terms_by_ωB97M-V_kJ_per_mol": -186.8, "centre": "Si2", "centre's_charge": 1.87, "centre's_neighbours": [{"atoms": "Si2–Si5", "group": "SiH₄, which leaves", "length_ang": 5.363, "bond_order": 0, "charge": 0.57}, {"atoms": "Si2–O1", "group": "O", "length_ang": 1.583, "bond_order": 0.96, "charge": -1.09, "hydrogen_bonds_accepted": 2}, {"atoms": "Si2–O3", "group": "OH", "length_ang": 1.67, "bond_order": 0.69, "charge": -0.93, "hydrogen_bonds_accepted": 0}, {"atoms": "Si2–O4", "group": "OH", "length_ang": 1.666, "bond_order": 0.69, "charge": -0.93, "hydrogen_bonds_accepted": 0}, {"atoms": "Si2–O12", "group": "OH", "length_ang": 1.65, "bond_order": 0.72, "charge": -0.95, "hydrogen_bonds_accepted": 0}], "imaginary_modes_counted_as_real_per_cm": ["25i"]}], "barrier": {"at_25_C_kJ_per_mol": {"ωB97M-V": 49.9, "PBE0-D3(BJ)": 58.1, "r²SCAN-D4": 54.1, "LC-ωPBE-D3(BJ)": 53.0, "ωB97M-V in C-PCM": 54.0}, "range_over_the_methods_kJ_per_mol": 8.2, "that_range_as_percent_of_ωB97M-V's_barrier": 16, "by_ωB97M-V_it_runs": "from the reactants' complex to saddle 1", "its_parts_by_ωB97M-V_kJ_per_mol": {"energy_in_a_vacuum": 62.4, "the_continuum": -19.9, "zero_point_energy": 0.3, "thermal_enthalpy": -3.7, "minus_T_times_entropy": 10.9}, "the_same_rise_by_the_structures'_B3LYP-D4_kJ_per_mol": 69.1}, "rates": [{"celsius": 25, "barrier_by_ωB97M-V_kJ_per_mol": 49.9, "log10_of_the_rate_per_second_with_1_mol_per_L_of_etchant_with_its_parts_together": {"ωB97M-V": 4.1, "PBE0-D3(BJ)": 2.6, "r²SCAN-D4": 3.3, "LC-ωPBE-D3(BJ)": 3.5, "ωB97M-V in C-PCM": 3.3}}, {"celsius": 80, "barrier_by_ωB97M-V_kJ_per_mol": 51.3, "log10_of_the_rate_per_second_with_1_mol_per_L_of_etchant_with_its_parts_together": {"ωB97M-V": 5.3, "PBE0-D3(BJ)": 4.1, "r²SCAN-D4": 4.6, "LC-ωPBE-D3(BJ)": 4.8, "ωB97M-V in C-PCM": 4.7}}], "net_reaction": {"about": "That bond's reaction with the neutral reagent, between separate molecules in the continuum with no explicit water, each at 1 mol/L but for water, which is pure. Against eight measured equilibria, ωB97M-V's net reactions are 28 kJ/mol (109%) too favourable for the four in which HF replaces a borate's OH, and 6 (47%) off on average for the rest.", "smiles": "O + O[Si](O)(O)[SiH3] >> O[Si](O)(O)O + [SiH4]", "free_energy_at_25_C_kJ_per_mol": {"ωB97M-V": -129.6, "PBE0-D3(BJ)": -109.9, "r²SCAN-D4": -124.5, "LC-ωPBE-D3(BJ)": -115.9, "CCSD(T)": -125.7, "ωB97M-V in C-PCM": -133.7}, "energy_without_thermal_terms_by_ωB97M-V_kJ_per_mol": -115.5}, "starts_in_the_search": 8507, "series": ["Si–SiH₃, with OH or SiH₃ on the centre, in which what changes is the number of SiH₃ groups on the centre", "Si–SiH₃, with H or OH on the centre, in which what changes is the number of OH groups on the centre", "Si–SiH₃, with OH or F on the centre, in which what changes is the number of F groups on the centre", "M(OH)₃–M′H₃, in which what changes is the elements M and M′", "Si(OH)₃ bound to a larger piece of Si or SiGe, in which what changes is the group that leaves", "Si(OH)₃ bound to a substituted Si, in which what changes is the group that leaves", "Si(OH)₃ bound to a dopant, in which what changes is the group that leaves", "Si(OH)₃–SiH₃ with each etchant"], "structures_ang": {"the separate cluster": ["O -1.732 -1.015 0.006", "Si -0.203 -0.495 -0.323", "O 0.936 -1.598 0.124", "O -0.298 -0.325 -1.960", "Si 0.374 1.481 0.791", "H -1.951 -1.254 0.920", "H 0.886 -2.505 -0.220", "H 0.492 -0.037 -2.441", "H 0.319 1.281 2.263", "H -0.574 2.564 0.421", "H 1.750 1.904 0.418"], "the reactants' complex": ["O 0.557 1.260 2.350", "Si 0.307 -0.372 2.158", "O -0.754 -0.743 1.025", "O 1.850 -0.907 1.851", "Si -0.384 -1.258 4.230", "O -2.776 0.802 0.504", "C 1.139 1.600 -3.536", "N 0.596 0.953 -2.298", "C -0.684 0.244 -2.627", "C 1.592 -0.034 -1.769", "C 0.333 2.002 -1.259", "O -1.685 2.804 1.976", "O 1.989 -3.294 0.501", "O -0.514 -2.865 -0.451", "H -0.241 1.840 2.280", "H -0.647 -2.044 0.132", "H 1.934 -1.793 1.418", "H -0.521 -2.745 4.182", "H -1.718 -0.730 4.643", "H 0.551 -0.960 5.355", "H -3.561 0.399 0.903", "H 1.324 0.820 -4.284", "H 2.074 2.112 -3.279", "H 0.399 2.319 -3.907", "H -1.399 0.980 -3.012", "H -0.472 -0.519 -3.386", "H -1.068 -0.222 -1.714", "H 1.767 -0.797 -2.536", "H 1.182 -0.489 -0.862", "H 2.522 0.500 -1.541", "H 1.276 2.515 -1.038", "H -0.404 2.709 -1.657", "H -0.052 1.510 -0.360", "H -2.203 2.945 2.783", "H -2.193 2.127 1.455", "H 1.999 -4.073 1.078", "H 1.069 -3.258 0.127", "H -1.172 -3.506 -0.147", "H -2.012 0.166 0.710"], "saddle 1": ["O 1.848 1.867 3.013", "Si 1.460 1.344 1.476", "O -0.137 1.345 1.078", "O 1.845 2.746 0.605", "Si 2.826 -0.317 0.565", "O 0.899 -0.643 2.741", "C -1.922 1.094 -2.195", "N -0.847 0.133 -2.607", "C 0.473 0.844 -2.636", "C -1.154 -0.406 -3.972", "C -0.786 -0.997 -1.624", "O -1.042 0.024 4.333", "O -2.194 -0.390 1.824", "O -0.410 -2.493 1.492", "H 1.656 1.179 3.669", "H -0.760 0.650 1.387", "H 2.778 3.002 0.615", "H 3.766 0.210 -0.472", "H 2.039 -1.387 -0.100", "H 3.679 -0.960 1.604", "H 1.675 -1.010 3.188", "H -2.880 0.562 -2.189", "H -1.686 1.469 -1.193", "H -1.947 1.919 -2.917", "H 0.668 1.256 -1.641", "H 0.418 1.650 -3.377", "H 1.251 0.123 -2.912", "H -2.116 -0.931 -3.929", "H -1.207 0.434 -4.675", "H -0.354 -1.097 -4.260", "H -0.547 -0.586 -0.639", "H -0.005 -1.696 -1.945", "H -1.763 -1.494 -1.605", "H -0.232 -0.262 3.783", "H -1.170 -0.676 4.990", "H -2.007 -0.248 2.780", "H -1.723 -1.233 1.630", "H 0.168 -1.812 1.993", "H -0.558 -3.214 2.122"], "intermediate 1": ["O 0.695 -1.524 1.009", "Si 2.129 -1.371 0.106", "O 2.617 -0.003 1.191", "O 3.426 -2.337 0.628", "Si 2.363 -0.042 -1.850", "O -1.642 -2.765 0.257", "C -0.274 2.173 0.258", "N -1.669 1.661 0.059", "C -1.681 0.668 -1.064", "C -2.144 0.996 1.316", "C -2.577 2.806 -0.275", "O -0.691 -2.566 -2.422", "O 0.998 0.526 3.224", "O 1.592 -2.665 -0.994", "H 0.610 -0.920 1.766", "H 3.333 0.556 0.861", "H 3.936 -1.905 1.328", "H 1.086 0.127 -2.602", "H 2.871 1.342 -1.604", "H 3.319 -0.654 -2.823", "H -0.816 -2.329 0.576", "H 0.376 1.331 0.512", "H -0.285 2.902 1.077", "H 0.058 2.647 -0.673", "H -1.334 1.169 -1.975", "H -1.012 -0.157 -0.804", "H -2.706 0.301 -1.193", "H -3.167 0.635 1.153", "H -2.121 1.731 2.129", "H -1.475 0.159 1.539", "H -2.559 3.519 0.557", "H -3.591 2.415 -0.423", "H -2.214 3.281 -1.194", "H 0.188 -2.586 -1.950", "H -0.692 -3.352 -2.987", "H 1.717 0.442 2.541", "H 1.354 0.094 4.015", "H 1.492 -3.526 -0.559", "H -1.511 -2.779 -0.713"], "saddle 2": ["O 1.975 0.379 -1.556", "Si 1.593 1.939 -1.088", "O 1.972 3.236 -2.063", "O 2.954 2.064 -0.082", "Si -0.722 1.596 -2.882", "O 3.369 0.186 1.900", "C -2.357 0.052 0.832", "N -1.880 -1.364 0.704", "C -1.825 -1.995 2.062", "C -2.827 -2.131 -0.169", "C -0.512 -1.381 0.092", "O 0.443 2.168 0.105", "O 2.902 -1.769 -0.063", "O 0.819 1.079 2.693", "H 1.327 -0.003 -2.166", "H 1.316 3.417 -2.751", "H 3.117 2.948 0.277", "H -0.849 2.497 -4.094", "H -0.880 0.239 -3.543", "H -2.106 1.754 -2.285", "H 3.295 0.898 1.220", "H -3.362 0.041 1.270", "H -1.662 0.596 1.480", "H -2.380 0.504 -0.167", "H -1.126 -1.423 2.682", "H -2.831 -1.973 2.498", "H -1.478 -3.030 1.951", "H -2.855 -1.652 -1.155", "H -3.821 -2.113 0.294", "H -2.464 -3.162 -0.255", "H 0.164 -0.805 0.731", "H -0.570 -0.928 -0.903", "H -0.177 -2.422 0.017", "H 3.726 -2.073 -0.473", "H -0.471 2.118 -0.211", "H 2.601 -1.018 -0.625", "H 3.263 -0.628 1.361", "H 0.615 1.481 1.823", "H 1.704 0.678 2.542"], "intermediate 2": ["O -1.768 2.929 -0.795", "Si -1.159 2.620 0.686", "O -1.358 3.945 1.635", "O -1.944 1.359 1.392", "Si -1.525 0.641 -3.241", "O -3.238 -0.167 -0.382", "C 2.235 -0.387 -0.844", "N 1.418 -1.599 -0.508", "C 1.217 -2.422 -1.744", "C 2.135 -2.414 0.526", "C 0.086 -1.171 0.031", "O 1.654 1.121 2.639", "O 0.443 2.358 0.572", "O -0.705 -0.026 3.417", "H -1.787 2.182 -1.465", "H -2.260 4.187 1.893", "H -1.227 0.452 2.729", "H -2.058 1.175 -4.564", "H -0.040 0.844 -3.513", "H -1.583 -0.844 -3.578", "H -2.788 0.134 -1.216", "H 1.692 0.200 -1.594", "H 3.201 -0.719 -1.241", "H 2.377 0.201 0.069", "H 0.619 -3.303 -1.482", "H 2.200 -2.725 -2.124", "H 0.692 -1.811 -2.487", "H 3.105 -2.721 0.117", "H 2.275 -1.795 1.420", "H 1.523 -3.293 0.761", "H 0.248 -0.589 0.942", "H -0.415 -0.557 -0.726", "H -0.507 -2.068 0.247", "H -3.015 -1.109 -0.311", "H -2.435 0.736 0.785", "H 1.969 1.741 3.315", "H 0.920 1.931 1.333", "H -1.061 0.283 4.264", "H 0.862 0.682 3.039"], "saddle 3": ["O -3.735 1.429 -0.266", "Si -2.699 0.146 -0.244", "O -1.986 0.219 -1.722", "O -3.601 -1.231 -0.138", "Si -0.840 2.962 2.147", "O -1.792 -3.337 -0.079", "C 2.246 0.627 1.028", "N 2.155 0.496 -0.462", "C 1.351 1.634 -1.016", "C 3.532 0.523 -1.052", "C 1.485 -0.801 -0.809", "O -0.498 -2.009 1.899", "O -1.661 0.232 0.993", "O -1.183 -2.268 -2.542", "H -4.034 1.769 0.590", "H -1.648 -0.638 -2.083", "H -3.090 -2.072 -0.095", "H -1.853 3.746 2.960", "H 0.349 3.013 3.087", "H -0.428 4.024 1.146", "H -1.986 -4.267 0.107", "H 2.835 -0.212 1.416", "H 1.232 0.606 1.442", "H 2.734 1.580 1.264", "H 1.283 1.514 -2.103", "H 1.857 2.573 -0.763", "H 0.354 1.605 -0.565", "H 4.104 -0.318 -0.642", "H 4.007 1.474 -0.784", "H 3.446 0.433 -2.141", "H 2.076 -1.621 -0.385", "H 0.478 -0.794 -0.384", "H 1.439 -0.885 -1.900", "H -1.262 -2.998 0.690", "H -0.863 -2.204 2.775", "H -0.917 -1.145 1.627", "H -1.344 1.290 1.437", "H -1.306 -2.757 -1.695", "H -0.237 -2.337 -2.739"], "the products' complex": ["O -1.971 -0.798 -1.399", "Si -0.750 -1.590 -2.022", "O -1.348 -2.680 -3.136", "O 0.172 -2.445 -0.930", "Si 0.606 -3.011 2.969", "O -0.451 1.758 -3.695", "C 1.555 2.342 1.989", "N 1.085 1.402 0.921", "C 2.051 0.263 0.797", "C -0.270 0.871 1.281", "C 1.005 2.130 -0.388", "O 0.410 -0.662 -2.738", "O -2.321 1.749 -1.726", "O -3.082 -1.419 0.908", "H -1.961 2.187 -0.941", "H -0.694 -3.229 -3.593", "H -0.295 -3.109 -0.403", "H 0.499 -4.132 3.936", "H 0.687 -1.726 3.705", "H 1.823 -3.186 2.140", "H -0.907 1.724 -4.549", "H 1.598 1.796 2.938", "H 2.550 2.712 1.715", "H 0.844 3.174 2.058", "H 3.028 0.664 0.503", "H 1.675 -0.431 0.038", "H 2.122 -0.238 1.769", "H -0.609 0.204 0.482", "H -0.189 0.326 2.229", "H -0.959 1.718 1.384", "H 0.276 2.943 -0.290", "H 1.997 2.532 -0.623", "H 0.686 1.422 -1.159", "H -2.633 -1.202 0.034", "H -0.590 -3.002 2.091", "H 0.115 0.189 -3.145", "H -1.171 1.864 -3.018", "H -2.398 -1.864 1.430", "H -2.183 0.755 -1.562"]}, "run_times": ["search by a learned potential (OrbMol-v2) plus a model of solvation (39 atoms): 1,282 s on 32 vCPUs (AMD EPYC).", "convergence of saddles, with the descents to their ends, by B3LYP-D4 in C-PCM water, in PySCF, 3 runs (39 atoms): 1,200 to 1,475 s each on 16 vCPUs (AMD EPYC).", "relaxation of the lowest candidates by B3LYP-D4 in C-PCM water, in PySCF, 4 runs (39 atoms): 775 to 1,067 s each on 16 vCPUs (AMD EPYC, Intel Xeon).", "vibrations by B3LYP-D4 in C-PCM water, in PySCF, 7 runs (39 atoms): 1,060 to 1,705 s each on 32 vCPUs (AMD EPYC, Intel Xeon).", "search by a learned potential (OrbMol-v2) plus a model of solvation, 2 runs (11 to 28 atoms): 36 to 2,044 s each on 16 vCPUs (AMD EPYC).", "relaxation of the lowest candidates by B3LYP-D4 in C-PCM water, in PySCF, 4 runs (3 to 11 atoms): 15 to 99 s each on 4 vCPUs (AMD EPYC).", "vibrations by B3LYP-D4 in C-PCM water, in PySCF, 4 runs (3 to 11 atoms): 7 to 167 s each on 4 vCPUs (AMD EPYC).", "relaxation of the lowest candidates by B3LYP-D4 in C-PCM water, in PySCF (28 atoms): 419 s on 8 vCPUs (AMD EPYC).", "vibrations by B3LYP-D4 in C-PCM water, in PySCF (28 atoms): 659 s on 16 vCPUs (AMD EPYC).", "search by a learned potential (OrbMol-v2) plus a model of solvation, 3 runs (3 to 9 atoms): 10 to 208 s each on 4 vCPUs (AMD EPYC).", "def2-TZVPD single points in PySCF, in four functionals in SMD water, and in ωB97M-V also in C-PCM and a vacuum, 7 runs (39 atoms): 1,236 to 1,848 s each on 8 vCPUs (AMD EPYC, Intel Xeon).", "def2-TZVPD single points in PySCF, in four functionals in SMD water, and in ωB97M-V also in C-PCM and a vacuum, 5 runs (3 to 28 atoms): 18 to 758 s each on 4 vCPUs (AMD EPYC, Intel Xeon)."]}